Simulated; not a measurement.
{"formula": "ScAl2B28", "space_group": "P1", "property": "spin–orbit splittings at the band edges", "method": {"name": "r²SCAN with spin–orbit coupling", "program": "dft", "known_error": "In our tests on 11 semiconductors with no atom heavier than tellurium, r²SCAN's split-off energies were typically 5% under the measured ones (in Carrier and Wei, arXiv:cond-mat/0403409), while its gaps are usually too narrow, and its spin splittings have had only one test against measurement (Sakano et al., arXiv:1205.3005)."}, "notes": ["The bands, and so the gap, were made self-consistent with spin–orbit coupling, with no atom moved.", "But for a few atoms, the crystal's cell is nearly 2 copies of a smaller one. The smaller cell's bands and phonon branches are folded into this one's zone, so a gap may be direct, or a state or mode lie at Γ, only by that folding.", "Coordinates of k are in the reciprocal axes of the conventional cell.", "The remaining notes are on the crystal's structure and ground state.", "In an intermetallic compound, boride, carbide or silicide of a transition metal, the gap in r²SCAN can be too wide as well as too narrow."], "caution": "The crystal's structure or ground state is in some doubt; see the notes after the results.", "structure": {"cell": {"a": 7.198, "b": 7.183, "c": 10.921, "alpha": 100.92, "beta": 102.98, "gamma": 111.59}, "sites": [["Sc", "1a", 0.0181, 0.0079, 0.0121], ["Sc", "1a", 0.4825, 0.8036, 0.6791], ["Al", "1a", 0.2327, 0.3963, 0.8365], ["Al", "1a", 0.5563, 0.0549, 0.5022], ["Al", "1a", 0.5136, 0.4142, 0.1023], ["Al", "1a", 0.7866, 0.4302, 0.3601], ["B", "1a", 0.0414, 0.3197, 0.3947], ["B", "1a", 0.0416, 0.1821, 0.241], ["B", "1a", 0.0478, 0.4448, 0.2651], ["B", "1a", 0.1194, 0.7719, 0.518], ["B", "1a", 0.1206, 0.0101, 0.4886], ["B", "1a", 0.125, 0.7848, 0.6849], ["B", "1a", 0.1304, 0.0337, 0.7628], ["B", "1a", 0.1336, 0.1713, 0.6393], ["B", "1a", 0.2001, 0.1768, 0.3971], ["B", "1a", 0.2014, 0.3765, 0.0225], ["B", "1a", 0.2038, 0.6029, 0.4327], ["B", "1a", 0.2093, 0.6347, 0.769], ["B", "1a", 0.2143, 0.3734, 0.1858], ["B", "1a", 0.2343, 0.802, 0.0493], ["B", "1a", 0.2749, 0.0149, 0.6488], ["B", "1a", 0.2953, 0.4386, 0.5119], ["B", "1a", 0.3, 0.1801, 0.9248], ["B", "1a", 0.3004, 0.2032, 0.2634], ["B", "1a", 0.3052, 0.4432, 0.6726], ["B", "1a", 0.3088, 0.6326, 0.2996], ["B", "1a", 0.38, 0.6509, 0.0551], ["B", "1a", 0.3805, 0.7813, 0.9311], ["B", "1a", 0.3872, 0.0292, 0.0133], ["B", "1a", 0.386, 0.0377, 0.1798], ["B", "1a", 0.3891, 0.8032, 0.2094], ["B", "1a", 0.462, 0.364, 0.4306], ["B", "1a", 0.4674, 0.6258, 0.4543], ["B", "1a", 0.4686, 0.4874, 0.3043], ["B", "1a", 0.5417, 0.19, 0.7404], ["B", "1a", 0.5444, 0.3293, 0.8952], ["B", "1a", 0.5458, 0.4498, 0.7659], ["B", "1a", 0.6218, 0.0111, 0.9883], ["B", "1a", 0.6247, 0.7768, 0.0179], ["B", "1a", 0.6262, 0.7855, 0.1856], ["B", "1a", 0.6305, 0.1659, 0.143], ["B", "1a", 0.6311, 0.033, 0.2651], ["B", "1a", 0.7024, 0.1842, 0.8966], ["B", "1a", 0.7047, 0.3797, 0.5245], ["B", "1a", 0.7097, 0.6098, 0.9352], ["B", "1a", 0.7141, 0.6397, 0.2744], ["B", "1a", 0.7166, 0.3803, 0.685], ["B", "1a", 0.7342, 0.8032, 0.5493], ["B", "1a", 0.7763, 0.0126, 0.1489], ["B", "1a", 0.7997, 0.4462, 0.0161], ["B", "1a", 0.8033, 0.1827, 0.4258], ["B", "1a", 0.806, 0.2153, 0.7633], ["B", "1a", 0.8097, 0.637, 0.8014], ["B", "1a", 0.8131, 0.4403, 0.1755], ["B", "1a", 0.8799, 0.6488, 0.5597], ["B", "1a", 0.8774, 0.7854, 0.4352], ["B", "1a", 0.8896, 0.0348, 0.513], ["B", "1a", 0.8888, 0.0458, 0.6797], ["B", "1a", 0.8877, 0.8093, 0.71], ["B", "1a", 0.9641, 0.3738, 0.932], ["B", "1a", 0.9694, 0.6314, 0.9583], ["B", "1a", 0.971, 0.4968, 0.8016]], "relaxed_in": "r²SCAN", "starting_structure": "a guess, made by putting other elements into another crystal's structure, and relaxing or resizing it with learned potentials"}, "values": {"r²SCAN_gap_without_the_coupling_eV": 0.33, "r²SCAN_gap_with_the_coupling_eV": 0.33, "valence_top_at": "zone-boundary point k = (−0.5, 0.5, 0.5)", "conduction_bottom_at": "zone-boundary point k = (0.5, 0, −0.5)", "valence_spin_splitting_meV": 0, "valence_spin_splitting_coefficient_α_eV_Å": "under 0.05", "conduction_spin_splitting_meV": 0, "conduction_spin_splitting_coefficient_α_eV_Å": "under 0.05"}, "ground_state": {"method": "r²SCAN", "program": "dft", "energy_above_hull_meV_per_atom": 0, "magnetic_order": "none"}, "notes_on_the_results": {"notes": ["Without the coupling, neither edge is a threefold level that lies clear of the other bands, so no split-off energy is given.", "Spins at the valence edge: the band's two branches lie within 1 meV of each other. Near the zone-boundary point k = (−0.5, 0.5, 0.5) they have no splitting that is linear in k, or one with a coefficient under 0.05 eV Å. The fit gives about 0.007, which is too small to be resolved here.", "Spins at the conduction edge: the band's two branches lie within 1 meV of each other. Near the zone-boundary point k = (0.5, 0, −0.5) they have no splitting that is linear in k, or one with a coefficient under 0.05 eV Å. The fit gives about 0.006, which is too small to be resolved here.", "The remaining notes are on the crystal's structure and ground state.", "The crystal's relaxation moved far from the starting structure."]}, "run_times": {"this_property": ["r²SCAN+SOC single point with band energies (62 atoms, 48 k-points, with a search for the band edges over many further k-points): 3.1 min on 16 vCPUs (AMD EPYC)."]}}